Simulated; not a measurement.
{"conductor": "CoAl (CsCl type)", "space_group": "Pm-3m (221)", "shape": "a free-standing wire along [110]", "atoms_in_the_bare_cut's_repeat": "Al12Co12", "nominal_diameter_nm_at_PBEsol's_lattice": 0.93, "series": ["The wires of CoAl (CsCl type) along [110]"], "about": "The ballistic conductance counts the channels that are open along the current, with the atoms at rest. It's the most that this perfect periodic structure could pass, with ideal contacts, and isn't a resistivity: a real line conducts far less once it's longer than a mean free path, and roughness can scatter its surface's states most.", "method": "Plane-wave PAW DFT in VASP, in PBEsol, r²SCAN and RPBE, at 450 eV, with the datasets Al and Co, about 11 Å of vacuum and no dipole correction. The structure is PBEsol's, and in r²SCAN and RPBE it's scaled evenly to that method's own bulk volume, without being relaxed again. The self-consistent run, which gives the work function, has a Gaussian smearing of 0.06 eV, and k-points that span 60 Å or more. In its fixed potential we took the bands and their slopes at 48 k-points in PBEsol, on a mesh that is 3 times as fine near the Fermi level. Our own script then continued each level linearly across its cell of that mesh, found the chemical potential at 300 K, and averaged the number of open channels over the electrons' energies. The bulk's values are calculated likewise, along the same direction. The nominal diameter and cross-section are those of a cylinder that holds the conductor's atoms at the bulk's mean volume for an atom. The excess energy is at 0 K, over as much of the bulk crystal as its atoms make. 1 fΩ m² is 10⁻¹⁵ Ω m², and one quantum is 77.5 µS.", "structure_found_by": "Of the round cuts of about this diameter through the crystal, we took the one that breaks the fewest bonds for its girth and keeps near the formula, by a count of bonds and not by DFT. It keeps PBEsol's bulk lattice along its axis, in the shortest repeat. PBEsol relaxed all its atoms, both as cut and from a shaken start with no symmetry. The shaken one ended no lower, to within 8 meV, so PBEsol then relaxed the other. Longer repeats and other packings weren't searched, so it needn't be the lowest form, and a real wire might reconstruct or break up. PBEsol's relaxation has 0.1 eV of smearing, and k-points that span 40 Å or more. With those it also tried a start with parallel moments and one with mixed signs. The cell is 0.207 eV lower with moments, so it was relaxed again with them, and the other methods start from those. Each method's final run also started from larger moments, whose state is taken, with no further relaxation, if it's over 3 meV lower. PBEsol was also searched again with its final run's settings, from parallel and mixed moments, and the lowest settled state is taken if it's over 3 meV lower, in that method alone and with no further relaxation. Another magnetic order may be lower still.", "tests": "Our sums gave free electrons' exact conductance within 1% in one, two and three dimensions, but they can miscount at a node or a small gap, usually upwards, unless the mesh there is very fine. Several metals' bulk conductances are within about 1% of those that a second code, our DFT code, gave by another method, and CoSi's and CuAl2's within 3%. A finer mesh moved most tested bulks' by at most about 1%. In six wires, of Cu, Ru, Mo, NiAl, CoSi and NbAs, a cutoff of 600 eV, 5 Å more vacuum or denser k-points in the self-consistent run moved r²SCAN's conductance by at most 1.3%, its excess energy by 0.2% and its work function by 0.09 eV (2%). Two other settings matter more. ", "lab_check": "The conductance hasn't been checked against measurements. The work functions missed our check, on 24 clean faces of ten elements, in films of 1.5 nm or more, against Derry, Kern and Worth's recommended values (as arXiv:1902.07811 quotes them). On average r²SCAN's were 0.28 eV (5.9%) off, PBEsol's 0.20 eV (4.2%) and RPBE's 0.41 eV (8.7%), mostly too low, where our mark was 5%. Their changes between faces were 38 to 43% off, against a mark of 35%, though about 89% had the right sign.", "results": {"PBEsol": {"ballistic_conductance_along": {"[110]": {"in_quanta_of_2e2_over_h": 6.18, "per_area_of_the_cross_section_per_fOhm_m2": 0.708, "the_bulk's_per_fOhm_m2": 0.436, "over_the_bulk's": 1.62, "quanta_with_the_chemical_potential_shifted_by_eV": {"-0.2": 6.76, "-0.1": 5.74, "+0.1": 6.3, "+0.2": 5.52}, "percent_in_the_up_spin": 47, "conductivity_over_the_bulk's_if_all_states_had_one_lifetime": 1.1}}, "density_of_states_at_the_chemical_potential_per_eV_and_atom_of_the_conductor": 1.02, "the_bulk's_density_of_states": 0.343, "work_function_eV": 4.31, "excess_energy_eV_per_atom": 0.885, "excess_energy_per_nominal_surface_J_m2": 2.92, "moments_in_the_atoms'_spheres_muB": {"least": -0.02, "most": 1.03, "sum": 6.44}}, "r²SCAN": {"lengths_scaled_by": 0.9994, "ballistic_conductance_along": {"[110]": {"in_quanta_of_2e2_over_h": 4.75, "per_area_of_the_cross_section_per_fOhm_m2": 0.545, "the_bulk's_per_fOhm_m2": 0.379, "over_the_bulk's": 1.44, "quanta_with_the_chemical_potential_shifted_by_eV": {"-0.2": 4.15, "-0.1": 4.37, "+0.1": 4.25, "+0.2": 3.25}, "percent_in_the_up_spin": 54, "conductivity_over_the_bulk's_if_all_states_had_one_lifetime": 1.18}}, "density_of_states_at_the_chemical_potential_per_eV_and_atom_of_the_conductor": 0.588, "the_bulk's_density_of_states": 0.299, "work_function_eV": 4.14, "excess_energy_eV_per_atom": 0.831, "excess_energy_per_nominal_surface_J_m2": 2.75, "moments_in_the_atoms'_spheres_muB": {"least": -0.04, "most": 1.62, "sum": 9.59}}, "RPBE": {"lengths_scaled_by": 1.0172, "ballistic_conductance_along": {"[110]": {"in_quanta_of_2e2_over_h": 5.37, "per_area_of_the_cross_section_per_fOhm_m2": 0.595, "the_bulk's_per_fOhm_m2": 0.419, "over_the_bulk's": 1.42, "quanta_with_the_chemical_potential_shifted_by_eV": {"-0.2": 5.91, "-0.1": 5.39, "+0.1": 5.6, "+0.2": 5.51}, "percent_in_the_up_spin": 55, "conductivity_over_the_bulk's_if_all_states_had_one_lifetime": 1.22}}, "density_of_states_at_the_chemical_potential_per_eV_and_atom_of_the_conductor": 0.764, "the_bulk's_density_of_states": 0.374, "work_function_eV": 4.13, "excess_energy_eV_per_atom": 0.739, "excess_energy_per_nominal_surface_J_m2": 2.36, "moments_in_the_atoms'_spheres_muB": {"least": -0.03, "most": 1.2, "sum": 7.42}}}, "agreement_on_the_conductance_per_area": {"[110]": {"range_across_methods_as_percent_of_their_mean": 26, "it_is": "above the bulk's in every method"}}, "inside_the_wire": {"about": "In PBEsol. The shares of the conductance along [110] weigh each state by its projections on the atoms' spheres, which favour d orbitals.", "a_bond_joins_atoms_of_the_ideal_cut_within_A": 2.93, "percent_of_the_bulk's_bonds_lost": 27, "mean_change_in_a_bond's_length_percent": -1.3, "widest_distance_across_between_nuclei_A": 8.3, "percent_of_atoms_that_lost_a_bond": 75, "percent_of_the_conductance_on_those": 91}, "structure_in_PBEsol": {"repeat_A": [[3.9926, 0.0, 0.0]], "currents'_directions": {"[110]": [1.0, 0.0, 0.0]}, "atoms_A": [["Co", 0.0, 3.914, 8.53], ["Co", 1.996, 5.936, 8.53], ["Al", 1.996, 3.979, 9.897], ["Al", 1.996, 3.979, 7.164], ["Al", 0.0, 5.871, 9.897], ["Al", 0.0, 5.871, 7.164], ["Co", 1.996, 2.01, 8.53], ["Co", 0.0, 3.878, 11.328], ["Co", 0.0, 3.878, 5.733], ["Al", 0.0, 1.802, 9.895], ["Al", 0.0, 1.802, 7.165], ["Co", 1.996, 5.972, 11.328], ["Co", 1.996, 5.972, 5.733], ["Co", 0.0, 7.84, 8.53], ["Al", 1.996, 8.049, 9.895], ["Al", 1.996, 8.048, 7.165], ["Co", 1.996, 2.038, 11.15], ["Co", 1.996, 2.038, 5.911], ["Al", 1.996, 3.92, 12.578], ["Al", 1.996, 3.92, 4.483], ["Co", 0.0, 7.812, 11.15], ["Co", 0.0, 7.812, 5.911], ["Al", 0.0, 5.93, 12.578], ["Al", 0.0, 5.93, 4.483]], "their_moments_muB": [0.23, 0.23, -0.01, -0.01, -0.01, -0.01, 0.68, 0.18, 0.18, -0.02, -0.02, 0.18, 0.18, 0.68, -0.02, -0.02, 1.04, 1.04, -0.02, -0.02, 1.04, 1.04, -0.02, -0.02]}, "run_times": ["PBEsol relaxation of a bulk crystal, in VASP (2 atoms): 5 s on 16 vCPUs (AMD EPYC).", "PBEsol bands of a bulk crystal, in VASP (2 atoms): 82 s on 16 vCPUs (AMD EPYC).", "r²SCAN relaxation of a bulk crystal, in VASP, 2 runs (2 atoms): 16 to 30 s each on 16 vCPUs (AMD EPYC).", "r²SCAN bands of a bulk crystal, in VASP (2 atoms): 194 s on 16 vCPUs (AMD EPYC).", "RPBE relaxation of a bulk crystal, in VASP, 2 runs (2 atoms): 6 to 12 s each on 16 vCPUs (AMD EPYC).", "RPBE bands of a bulk crystal, in VASP (2 atoms): 70 s on 16 vCPUs (AMD EPYC).", "PBEsol relaxation of a wire, in VASP, 4 runs (24 atoms): 97 to 625 s each on 32 vCPUs (AMD EPYC, Intel Xeon).", "PBEsol single point of a wire, in VASP, 5 runs (24 atoms): 230 to 688 s each on 32 vCPUs (AMD EPYC, Intel Xeon).", "PBEsol bands of a wire, in VASP (24 atoms): 1,106 s on 32 vCPUs (Intel Xeon).", "PBEsol single point of a bulk crystal, in VASP (2 atoms): 14 s on 16 vCPUs (AMD EPYC).", "r²SCAN bands of a wire, in VASP (24 atoms): 3,179 s on 32 vCPUs (AMD EPYC).", "r²SCAN single point of a wire, in VASP (24 atoms): 574 s on 32 vCPUs (AMD EPYC).", "r²SCAN single point of a bulk crystal, in VASP (2 atoms): 35 s on 16 vCPUs (Intel Xeon).", "RPBE bands of a wire, in VASP (24 atoms): 1,628 s on 32 vCPUs (AMD EPYC).", "RPBE single point of a wire, in VASP (24 atoms): 267 s on 32 vCPUs (Intel Xeon).", "RPBE single point of a bulk crystal, in VASP (2 atoms): 23 s on 16 vCPUs (AMD EPYC)."]}